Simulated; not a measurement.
{"formula": "CaCoSi", "space_group": "P4/nmm", "property": "plasma frequency and Fermi velocity", "method": {"name": "r²SCAN+rVV10", "program": "The DFT code and BoltzTraP2 26.3.1", "known_error": "In our tests on 28 metals, its plasma frequencies missed the measured ones by 13% in the median and were mostly too high, most of all in the magnets Fe and FeSn, at 1.7 and 2.6 times the measured."}, "notes": ["BoltzTraP2 interpolated the bands from 175 irreducible k-points. The sums over the Fermi surface are at 300 K, without spin–orbit coupling. The plasma frequency is Drude's, unscreened. All electrons are taken to have one mean free path λ, which isn't calculated. Correlations that make electrons heavier are left out.", "The remaining notes are on the crystal's structure and ground state.", "r²SCAN puts the magnetic metals Cr, Fe and Co too low in energy beside many of their compounds, so one that has been made can seem unstable, most of all where that element is among its competing phases."], "structure": {"origin_choice": 2, "cell": {"a": 3.861, "c": 7.546}, "sites": [["Ca", "2c", 0.25, 0.25, 0.316], ["Co", "2a", 0.75, 0.25, 0], ["Si", "2c", 0.25, 0.25, 0.845]], "relaxed_in": "r²SCAN+rVV10", "starting_structure": "a calculated one from the Materials Project"}, "values": {"plasma_frequency_eV": 3.92, "rms_fermi_velocity_1e5_m_per_s": 4.9, "resistivity_times_mean_free_path_1e-16_ohm_m2": 16.1, "lowest_plasma_frequency_eV": 3.64, "highest_plasma_frequency_eV": 4.42, "resistivity_times_mean_free_path_along_best_axis_1e-16_ohm_m2": 13.4, "resistivity_times_mean_free_path_along_worst_axis_1e-16_ohm_m2": 17.8}, "ground_state": {"method": "r²SCAN+rVV10", "program": "dft", "energy_above_hull_meV_per_atom": 19, "magnetic_order": "none"}, "notes_on_the_results": {"notes": ["The plasma frequency is 3.64 eV in the ab plane and 4.42 along c, with a root mean square of 3.92.", "The resistivity times λ is 17.8 × 10⁻¹⁶ Ω m² in the ab plane and 13.4 along c, with a harmonic mean of 16.1."]}, "run_times": {"this_property": ["r²SCAN+rVV10 single point with band energies, 2 runs (6 atoms, 384 k-points): 6 s (bands at 75 k-points) and 9 s (bands at 175 k-points) on 4 vCPUs (AMD EPYC).", "r²SCAN+rVV10 single point with band energies (6 atoms, 384 k-points, bands at 320 k-points): 10 s on 16 vCPUs (AMD EPYC).", "BoltzTraP2, band interpolation and Boltzmann transport, 2 runs (6 atoms): 4 s (4 bands, 75 irreducible k-points) and 5 s (5 bands, 175 irreducible k-points) on 4 vCPUs (AMD EPYC).", "Together these used 4.3 vCPU-minutes."]}}